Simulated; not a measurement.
{"formula": "Y2Pd2Pt4B", "space_group": "I4/mmm", "property": "orbital make-up of the electronic states", "method": {"name": "r²SCAN, with Löwdin's projections of the states", "program": "our DFT code", "known_error": "In our tests on 61 crystals, our DFT code and VASP agreed within 0.05 eV on a centre and 1 point on a share nine times in ten, but another choice of orbitals often changes a share by 10 to 60% of itself, and typically moves a centre by 0.1 eV, or by 0.3 for an early metal's d and 0.7 for a metal's p."}, "notes": ["Our DFT code projects the states on free atoms' orbitals, made orthogonal by Löwdin's method, and our own script averages over energy, so counts and shares are approximate.", "A shell's centre is the mean energy of the middle 80% of its filled states, over all its element's atoms, and its marks are the means around their 10% and 90% points. Its count includes its share of the bonds, so a formally empty shell has one too.", "Energies are from the Fermi level, and states are counted down to −12 eV, or −17 for Y 4d and B 2p. A shell may have gaps between its marks, so its centre is a mean and needn't be a level. Weight in a distant band can pull a mark far out, and the centre too.", "Densities of states are of both spins, and are converged to about 5%, except beside narrow peaks and in dips. Those at the Fermi level are averaged over about 0.1 eV, so beside a steep edge they take in its tail.", "The rest of the states lies in shells that aren't named, such as most elements' outer s, or in no orbital, as between the atoms. Most metals' empty p shells aren't projected on, so their neighbours' counts and shares take in part of that weight.", "The d shell of Y is wide enough to take in part of the neighbours' states, so its weight in the filled states and at the Fermi level can be too high.", "These states are calculated without spin–orbit coupling, which would split Pt 5d."], "values": {"filled_shells": {"Y 4d": {"electrons_per_atom": 2.0, "centre_eV": -4.04, "lower_mark_eV": -6.3, "upper_mark_eV": -1.6}, "Pd 4d": {"electrons_per_atom": 9.3, "centre_eV": -3.73, "lower_mark_eV": -5.6, "upper_mark_eV": -2.0}, "Pt 5d": {"electrons_per_atom": 9.0, "centre_eV": -4.09, "lower_mark_eV": -6.1, "upper_mark_eV": -2.1}, "B 2p": {"electrons_per_atom": 2.6, "centre_eV": -5.61, "lower_mark_eV": -7.6, "upper_mark_eV": -1.4}}, "states_at_the_fermi_level_per_eV_per_atom": 0.45, "mean_states_per_eV_per_atom_in_ranges_from_the_fermi_level": {"−1.5 to 0 eV": 0.22, "−0.3 to 0 eV": 0.26, "0 to 0.3 eV": 0.4, "0 to 1.5 eV": 0.52}, "shares_at_the_fermi_level_percent": {"Pt 5d": 36, "B 2p": 15, "Pd 4d": 14, "Y 4d": 11, "the rest": 24}, "states_at_the_fermi_level_per_eV_per_atom_of_its_element": {"Y 4d": 0.22, "Pd 4d": 0.29, "Pt 5d": 0.37, "B 2p": 0.6}}, "structure": {"cell": {"a": 5.849, "c": 8.558}, "sites": [["Y", "4d", 0, 0.5, 0.25], ["Pd", "4e", 0, 0, 0.2599], ["Pt", "8h", 0.2553, 0.2553, 0], ["B", "2a", 0, 0, 0]], "relaxed_in": "r²SCAN", "starting_structure": "a calculated one from the Alexandria database"}, "ground_state": {"method": "r²SCAN", "program": "our DFT code", "energy_above_hull_meV_per_atom": 0, "magnetic_order": "none"}, "notes_on_the_results": {"notes": ["Within 1.5 eV of the Fermi level the density of states, per eV and atom and averaged over about 0.1 eV, is highest (0.83) at the lower end of that range. Within 1.5 eV of the Fermi level it is lowest (0.077) at −0.75 eV."]}, "run_times": {"this_property": ["Our DFT code, r²SCAN single point with density of states (9 atoms, 8×8×8 k-mesh, 15×15×15 k-mesh for the density of states): 22 s on 16 vCPUs (AMD EPYC)."]}}